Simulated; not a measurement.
{"formula": "FeBeSi", "space_group": "Fdd2", "property": "refractive index and optical absorption", "method": {"name": "r²SCAN by independent particles, moved to HSE06's gap, without excitons, local fields, phonons or spin–orbit coupling", "program": "dft", "known_error": "In our tests on 54 crystals with direct gaps over 1.2 eV, it missed the refractive index measured below the gap by 3% on average, while Abbe numbers were about a quarter too high, and absorption near the edge was often only half the measured."}, "notes": ["The onsets share the error of HSE06's gap. In our tests on eight compounds of Cr, Fe, Co or Ni without moments, HSE06's gap was always wider than the measured one, by 0.5 to 2.3 eV, about as much as it lay above plain r²SCAN's.", "Coordinates of k are in the reciprocal axes of the conventional cell.", "The remaining notes are on the crystal's structure and ground state.", "In an intermetallic compound, boride, carbide or silicide of a transition metal, the gap in r²SCAN can be too wide as well as too narrow."], "structure": {"cell": {"a": 4.142, "b": 7.776, "c": 7.131}, "sites": [["Fe", "8a", 0, 0, 0], ["Be", "8a", 0, 0, 0.3263], ["Si", "8a", 0, 0, 0.6627]], "relaxed_in": "r²SCAN", "starting_structure": "a calculated one from the Alexandria database"}, "values": {"refractive_index_at_long_wavelengths": 4.5, "electronic_permittivity": 20.3, "refractive_index_at_589_nm": 4.66, "refractive_index_at_589_nm_by_polarisation": {"along a": 5.06, "along b": 4.62, "along c": 4.42}, "birefringence_at_long_wavelengths": 0.65, "birefringence_at_589_nm": 0.642, "abbe_number": null, "onset_of_direct_absorption_at_1_per_μm_eV": 1.64, "onset_above_band_gap_eV": 0.11, "onset_of_direct_absorption_at_10_per_μm_eV": 1.69, "direct_absorption_at_589_nm_per_μm": 66, "efficiency_of_an_ideal_solar_cell_0.5_μm_thick_by_direct_absorption_percent": 27.6}, "ground_state": {"method": "r²SCAN", "program": "dft", "energy_above_hull_meV_per_atom": 0, "magnetic_order": "none"}, "notes_on_the_results": {"notes": ["Every transition is moved up by 0.50 eV, which makes the least direct gap 1.64 eV, as in HSE06. The band gap in HSE06 is 1.53 eV, and without phonons nothing is absorbed between the two.", "The transition across r²SCAN's least direct gap, at the zone-boundary point k = (0.5, 0.5, 0.5), is weak: its Kane energy 2|p|²/m is 0.31 eV, as a mean over polarisations (0.52 along a, 0.01 along b and 0.42 along c). No transition at that point up to 3.0 eV higher has a mean Kane energy of 1 eV. But absorption is strong just above that gap, so the transition across the least direct gap doesn't describe the edge.", "The polarisations' onsets lie close together: their spread, from where one reaches 1 per μm to where all do, is 0.02 eV.", "Up to 9 eV, the mean ε₂, smoothed by 0.1 eV, has peaks of 33 at 2.0 eV, 19 at 3.1 eV and 19 at 5.2 eV.", "Light of 589 nm lies above the direct gap, so the index there is the real part of a complex one, which we haven't tested and which can change fast with the wavelength. The mean index doesn't rise from 656 nm to 486, where it is 6.68 and 3.71, so it has no Abbe number.", "Sunlight (AM1.5G) offers 27.9 mA/cm² above the band gap of 1.53 eV, of which a film 500 nm thick on a mirror, with no reflection at its front, absorbs 24.4 by direct transitions. With only the radiative loss of a perfect absorber with that gap, a film's efficiency would be 27.6%."]}, "run_times": {"this_property": ["HSE06 single point with band energies (6 atoms, 256 k-points, bands at 6 k-points): 9 s on 16 vCPUs (AMD EPYC).", "r²SCAN single point with independent-particle optics (6 atoms, 576 k-points, 288-point k-mesh for the optics, 48 bands, k·p interpolation between the k-points): 21 s on 4 vCPUs (Intel Xeon).", "r²SCAN single point with independent-particle optics (6 atoms, 576 k-points, 1 k-point for the optics, 19 empty bands): 12 s on 4 vCPUs (Intel Xeon).", "Together these used 4.6 vCPU-minutes."]}}